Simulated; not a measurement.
{"formula": "Y2RhSi3", "space_group": "P6_3/mmc", "property": "surface energy and work function", "of": {"face": "(1 0 -1 0)", "termination": "half a plane of Y, with Y at 0.10 Å beneath it as cut"}, "method": {"name": "r²SCAN on a slab", "program": "dft", "known_error": "In our r²SCAN tests, work functions were 0.2 eV too low on average and up to 0.7 (37 faces of 16 crystals), and five elements' mean surface energies within 21% of measurement; compounds' are untested."}, "notes": ["The surface stress is rough: in our test on one face of a metal, it went from 0.8 to 1.9 N/m with the mesh and the thickness.", "The cut leaves half of one plane on each side, and a face that ends in a whole plane can have very different values.", "The cut breaks 30.9 Y–Si (3.09 to 3.12 Å), 6.2 Si–Si (2.36 Å) and 6.2 Y–Rh (3.02 Å) bonds per nm², for the two new faces together.", "The slab is bare and stoichiometric. A learned potential (PET-OMat) chose its cut and starting positions, from which r²SCAN relaxed it, with its middle held. A reconstruction may have been missed, and no other thickness was tried."], "values": {"surface_energy_J_per_m2": 1.83, "work_function_eV": 3.06, "tensile_surface_stress_averaged_over_directions_N_per_m": 0.8, "outer_atoms_move_out_from_slab_middle_A": {"Y": -0.25}}, "structure": {"cell": {"a": 8.139, "c": 7.965}, "sites": [["Y", "2b", 0, 0, 0.25], ["Y", "6h", 0.4927, 0.9854, 0.25], ["Rh", "4f", "1/3", "2/3", 0.5282], ["Si", "12k", 0.1672, 0.3344, 0.5001]], "relaxed_in": "r²SCAN", "starting_structure": "a calculated one from the Materials Project", "slab": {"atoms": 48, "thickness_A": 14.1, "surface_cell": {"a": 7.96, "b": 8.14, "gamma": 90.0}}}, "ground_state": {"method": "r²SCAN", "program": "dft", "energy_above_hull_meV_per_atom": 0, "magnetic_order": "none"}, "notes_on_the_results": {"notes": ["Another cut of this face gives 1.88 J/m², as the mean of its two sides."]}, "run_times": {"this_property": ["The learned potential PET-OMat, first guess at the structure, which DFT may not use (24 atoms): 12 s on 4 vCPUs (AMD EPYC).", "The learned potential PET-OMat, screening and relaxations of candidate slabs, 4 runs: from 62 s (at most 112 atoms, 1 face) to 4.0 min (at most 112 atoms, 9 faces) on 16 vCPUs (AMD EPYC), summing to 9.2 min.", "r²SCAN relaxation in a fixed cell, 6 runs (48 atoms, 25 k-points, cell with vacuum): from 33 s (5 steps) to 73 s (6 steps) on 16 vCPUs (AMD EPYC), summing to 5.7 min.", "r²SCAN single point, 9 runs: from 13 s (24 atoms, 441 k-points) to 1.9 min (24 atoms, 637 k-points) on 16 vCPUs (AMD EPYC), summing to 7.3 min.", "Together these used 5.9 vCPU-hours.", "These runs were for 6 cuts of its faces together."]}}